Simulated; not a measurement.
{"formula": "MnIn2SnO6", "space_group": "R3", "property": "relaxed structure and formation energy", "method": {"name": "r²SCAN+U (U = 1.7 eV on Mn)", "program": "dft", "known_error": "On oxides and halides with a U in our tests, it missed measured formation enthalpies by 0.03 eV per atom and volumes by 1% on average. Its competing phases and elements may have used any of our builds. Put on one zero, their energies agreed within 0.13 meV per atom in nine of ten, but about one magnetic run in fifty ended in another state."}, "notes": ["A learned potential took the relaxation's first steps, and DFT finished it. No distortion of lower symmetry was looked for, except any that an order of spins or orbitals brings, so the crystal may be unstable against one.", "The values with spin–orbit coupling rest on a further run, with no atom moved and the spins started along c. All the others leave it out.", "The hull is built from a list of measured and predicted phases of these elements, in the same method. Most of those were relaxed by a learned potential and then loosely by DFT, which in a few left the potential's cell as it was.", "The energies of the metals with a U, and of O₂, F₂ and Cl₂, each have a shift that is fitted to measured formation enthalpies.", "A label such as In1 counts that element's sites, in the structure's order.", "Our list of phases has no other structure of this formula, so none was compared.", "Its gap is called direct or indirect in the zone of the magnetic cell, which is twice as large as the crystal's primitive cell and folds its bands.", "In our tests on oxides of divalent Mn or Ni, the gap in r²SCAN with a U was mostly too narrow, by up to 1.8 eV.", "r²SCAN+U can choose the wrong magnetic order, or give one to a crystal that really has none."], "values": {"formation_energy_eV_per_atom": -1.944, "energy_above_hull_meV_per_atom": 17, "band_gap_eV": 0.79, "gap_is_direct": true, "least_direct_gap_eV": 0.79, "density_g_per_cm3": 6.69, "volume_Å3_per_atom": 12.4, "magnetic_order": "antiferromagnetic", "kind_of_order_is_decided_in_this_method": true, "net_moment_μB_per_formula_unit": 0.0, "formation_energy_with_spin_orbit_eV_per_atom": -1.94, "band_gap_with_spin_orbit_eV": 0.79, "dimensions_of_bonding": 3, "is_polar": true, "nearest_neighbours_Å": {"Sn–O": 2.05, "In–O": 2.12, "Mn–O": 2.12}, "neighbours": {"Mn": "6 O (3 at 2.12 and 3 at 2.34 Å) [MnO₆ octahedron, uneven bonds, angles 77 to 105°]", "In1": "6 O (3 at 2.12 and 3 at 2.26 Å) [InO₆ octahedron, angles 80 to 105°]", "In2": "6 O (3 at 2.13 and 3 at 2.27 Å) [InO₆ octahedron, angles 74 to 105°]", "Sn": "6 O (3 at 2.05 and 3 at 2.12 Å) [SnO₆ octahedron, angles 80 to 101°]", "O1": "1 Mn at 2.12 Å, 2 In at 2.12 and 2.27 Å and 1 Sn at 2.12 Å", "O2": "1 Sn at 2.05 Å, 2 In at 2.13 and 2.26 Å and 1 Mn at 2.34 Å"}, "shortest_distances_of_other_pairs_Å": {"In–Sn": 3.04, "Mn–In": 3.14, "Mn–Sn": 3.87, "In–In": 3.93}, "lowest_mixture_of_other_formulas": [{"formula": "In2O3", "space_group": "Ia-3", "share_of_atoms": 0.5, "formation_energy_eV_per_atom": -1.94, "structure_is_from": "the Materials Project"}, {"formula": "Mn2SnO4", "space_group": "Imma", "share_of_atoms": 0.35, "formation_energy_eV_per_atom": -1.989, "structure_is_from": "the Materials Project"}, {"formula": "SnO2", "space_group": "P4_2/mnm", "share_of_atoms": 0.15, "formation_energy_eV_per_atom": -1.968, "structure_is_from": "the Materials Project"}], "energy_above_that_mixture_meV_per_atom": 17}, "structure": {"cell": {"a": 5.446, "c": 14.479}, "sites": [["Mn", "3a", 0, 0, 0], ["In", "3a", 0, 0, 0.2171], ["In", "3a", 0, 0, 0.7208], ["Sn", "3a", 0, 0, 0.5107], ["O", "9b", 0.0007, 0.7104, 0.6086], ["O", "9b", 0.0175, 0.3163, 0.1126]], "relaxed_in": "r²SCAN+U (U = 1.7 eV on Mn)", "before_relaxation": {"source": "a calculated one from the Alexandria database", "space_group": "R3", "cell": {"a": 5.516, "c": 14.683}, "sites": [["Mn", "3a", 0, 0, 0], ["In", "3a", 0, 0, 0.2162], ["In", "3a", 0, 0, 0.7194], ["Sn", "3a", 0, 0, 0.5094], ["O", "9b", 0.0018, 0.7105, 0.6071], ["O", "9b", 0.0178, 0.3153, 0.1108]]}}, "notes_on_the_results": {"notes": ["Through its 6 O, Mn shares a face with 1 In, edges with 3 In, and corners with 3 In and 6 Sn. Through its 6 O, In1 shares a face with 1 Mn, edges with 3 Sn, and corners with 3 Mn and 6 In (In–O–In 127 to 131°). Through its 6 O, In2 shares a face with 1 Sn, edges with 3 Mn, and corners with 6 In (In–O–In 127 to 131°) and 3 Sn. Through its 6 O, Sn shares a face with 1 In, edges with 3 In, and corners with 6 Mn and 3 In.", "The formation energy is relative to Mn's fitted energy, tetragonal In, grey Sn and O₂'s fitted energy.", "Occupations of the d shells' natural orbitals, out of 1 for each spin, with U = 1.7 eV on Mn: Mn, majority 1.00 × 2, 0.99 × 3 and minority 0.08 × 2, 0.03 × 3."]}, "run_times": {"relaxation_and_ground_state": ["The learned potential PET-OMat, first guess at the structure, which DFT may not use (10 atoms): 10 s on 4 vCPUs (Intel Xeon).", "r²SCAN+U single point, 4 runs (spin-polarised): from 13 s (10 atoms, 98 k-points, light settings) to 15 s (10 atoms, 98 k-points) on 4 vCPUs (AMD EPYC), summing to 56 s.", "r²SCAN+U single point, 5 runs (spin-polarised): from 14 s (10 atoms, 400 k-points) to 55 s (20 atoms, 200 k-points) on 16 vCPUs (AMD EPYC), summing to 1.9 min.", "r²SCAN+U relaxation (10 atoms, 162 k-points, spin-polarised, 5 steps): 14 s on 16 vCPUs (AMD EPYC).", "r²SCAN+U single point with band energies, 3 runs (20 atoms, spin-polarised): from 20 s (60 k-points, bands at 14 k-points) to 1.8 min (200 k-points, bands at 274 k-points) on 16 vCPUs (AMD EPYC), summing to 2.9 min.", "r²SCAN+U+SOC single point with band energies (20 atoms, 60 k-points, bands at 14 k-points): 2.4 min on 16 vCPUs (AMD EPYC).", "Together these used 2.1 vCPU-hours."]}}